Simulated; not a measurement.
{"formula": "NaBrO3", "space_group": "P2_13", "property": "the elastic constants, and the bulk, shear and Young's moduli", "method": {"name": "small strains, starting from the crystal as relaxed in revPBE+D3", "program": "our DFT code", "run_in": "revPBE+D3", "as_run": ["Our DFT code strained the relaxed crystal, in revPBE+D3."], "in_general": "The cell is strained slightly along each independent direction, its atoms are relaxed, and the elastic constants are read from the stresses, in the ground state's own method and magnetic order. The moduli are Hill's means for a dense polycrystal at 0 K. They say how a perfect crystal gives at first, and nothing of when it yields or breaks. Our DFT code, VASP or ABINIT gives the forces and stresses, and our own scripts fit the constants to them. Outside our DFT code they also relax the atoms, and they correct VASP's stress for its cutoff."}, "notes": ["Our DFT code strained the relaxed crystal, in revPBE+D3."], "structure": {"cell": {"a": 6.749}, "sites": [["Na", "4a", 0.0766, 0.0766, 0.0766], ["Br", "4a", 0.4052, 0.4052, 0.4052], ["O", "12b", 0.0054, 0.2147, 0.4]], "relaxed_in": "revPBE+D3", "starting_structure": "a measured one from the Crystallography Open Database"}, "values": {"bulk_modulus_in_GPa": 28, "shear_modulus_in_GPa": 17, "Young's_modulus_in_GPa": 43}, "notes_on_the_results": {"notes": ["Elastic constants in GPa (atoms relaxed under strains of about 1%): C₁₁ = 55.7, C₁₂ = 14.4, C₄₄ = 15.2.", "A polycrystal, by Hill's mean: bulk modulus 28.2 GPa, shear modulus 17.1 GPa, Young's modulus 42.8 GPa, Poisson's ratio 0.25."]}, "run_times": {"this_calculation": ["Our DFT code, revPBE+D3 relaxation in a fixed cell for the elastic constants, 2 runs (20 atoms, 54 k-points, 7 steps): 24 to 30 s each on 16 vCPUs.", "Our DFT code, revPBE+D3 relaxation in a fixed cell for the elastic constants (20 atoms, 54 k-points, 3 steps): 10 s on 4 vCPUs (AMD EPYC).", "Together these used 15 vCPU-minutes."]}}